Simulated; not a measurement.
{"formula": "Na3La2CeTe6", "space_group": "C2/m", "property": "magnetic ordering temperature, exchange couplings and magnons", "method": {"name": "r²SCAN+rVV10 fit to collinear orders' energies, with a classical Monte Carlo", "program": "The DFT code and UppASD 6.0.2", "known_error": "Our tests had too few crystals with such spins to give its error."}, "notes": ["These values belong to the calculated collinear order, which may well not be the real one, and another order would have others.", "The couplings are from the energies of collinear orders, with the relaxed crystal held. 10 runs were made, in cells of up to 24 atoms. The k-meshes have 12 to 18 points.", "The Curie–Weiss temperature is much rougher than an ordering temperature, and can have the wrong sign where couplings compete.", "With the same couplings, quantum spins S would have mean-field and Curie–Weiss temperatures (S + 1)/S times as large as these classical ones.", "The remaining notes are on the crystal's structure and ground state.", "r²SCAN leaves the 4f electron of trivalent Ce at the Fermi level, which can make an insulator a metal. A partly filled 4f shell has several states in r²SCAN, and a calculation can end in one that is up to 0.1 eV per atom above the lowest.", "r²SCAN+rVV10 can choose the wrong magnetic order, or give one to a crystal that really has none."], "caution": "Some of these results are doubtful; see the notes after them.", "structure": {"cell": {"a": 7.974, "b": 13.811, "c": 7.856, "beta": 109.78}, "sites": [["Na", "2a", 0, 0, 0], ["Na", "4g", 0, 0.333, 0], ["La", "4h", 0, 0.1666, 0.5], ["Ce", "2d", 0, 0.5, 0.5], ["Te", "4i", 0.2506, 0, 0.745], ["Te", "8j", 0.2472, 0.3345, 0.7452]], "relaxed_in": "r²SCAN+rVV10", "starting_structure": "a calculated one from the Alexandria database"}, "values": {"neel_temperature_K": null}, "ground_state": {"method": "r²SCAN+rVV10", "program": "dft", "energy_above_hull_meV_per_atom": 0, "magnetic_order": "antiferromagnetic", "kind_of_order_is_decided_in_this_method": false}, "notes_on_the_results": {"notes": ["Those differ slightly, which adds to the error of any difference between the runs, and can by itself fail a check.", "The fit is too poor for any of the figures below to be given as a value. Such a misfit comes from couplings of more than two spins, from orbitals that are filled differently in different orders, or from longer couplings than could be fitted.", "They are fitted to E = −Σ J e·e over pairs of unit vectors, so a positive J favours parallel spins. There are 4 couplings, out to 9.1 Å, which take in those of longer bonds. Of the couplings, 3 are too small to tell from none, and taken as none. The fit misses the energies by 0.02 meV per spin, where those energies span 0.07 meV per spin. The spins are Ce 1.0 μB, by the orders' net moments. Spin–orbit coupling is left out, and the functional describes the f moments of Ce badly, so what follows may be far from the truth.", "The chief couplings in meV, each with the first atom's number of such neighbours and how their spins lie: Ce–Ce +0.01 (4 at 7.97 Å, half opposed).", "All of one atom's couplings add up to: Ce 0.00 meV. In such a sum each counts as positive where it favours this order. In the model, parallel spins lie 0.02 meV per spin below this order, with the structure held.", "Cooled in UppASD, the model ends in a spiral or canted state, 0.02 meV per spin below this order. In that state the Ce–Ce pairs at 7.97 Å that are opposed in this order have a mean cosine of +1.00. The gain is under twice what the fit misses its own energies by, so it doesn't show which state is really lower.", "In a classical Monte Carlo (UppASD) the cooled state orders at 0.08 K, against 0.19 K in mean field. That state isn't the collinear order that was calculated. In one direction its order has next to no stiffness, since its layers or chains are hardly coupled or since couplings cancel, and a lone layer or chain of such spins never quite orders. So the Monte Carlo's figure is only an estimate: the temperature at which the order spreads across the finite sample that was simulated, or across one of its layers. Whether and where the real crystal orders would depend on its anisotropy and on quantum fluctuations, which are left out. The Curie–Weiss temperature is +0.19 K for these classical spins.", "The remaining notes are on the crystal's structure and ground state.", "The magnetic order is undecided, since the lowest states are too close to rank with confidence. The spins lie 7.9 Å or more apart and hardly couple, so they would be paramagnetic at all but the lowest temperatures.", "Beside the open 4f shell of trivalent Ce, the gap in r²SCAN+rVV10 usually opens at the 4f levels, and one of this size was typically a third of HSE06's in our tests."]}, "run_times": {"this_property": ["r²SCAN+rVV10 single point, 4 runs (24 atoms, spin-polarised): from 21 s to 33 s (both of those: 18 k-points) on 16 vCPUs (Intel Xeon), summing to 1.9 min.", "r²SCAN+rVV10 single point, 6 runs (24 atoms, 12 k-points, spin-polarised): 60 s to 3.0 min each on 16 vCPUs (Intel Xeon), summing to 11 min.", "UppASD, classical Heisenberg Monte Carlo temperature scan with the model's ground state (2 spins and 4 couplings per cell, supercells of some thousands of spins): 45 s on 16 vCPUs (AMD EPYC).", "Together these used 3.6 vCPU-hours."]}}